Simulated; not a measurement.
{"formula": "CaWO4", "space_group": "I4_1/a", "property": "band gap's change with temperature", "method": {"name": "the non-adiabatic theory of Allen, Heine and Cardona, with r²SCAN's electrons and harmonic phonons from displaced atoms in a supercell, and a learned potential's thermal expansion", "program": "VASP 6.6.1, with our DFT code for the Born charges, the electronic permittivity and the expansion's effect on the gap; UPET 0.3.1 for the learned potentials; phonopy 4.13.0 to test the phonons; and our own scripts for the force constants, the longest polar waves, Fröhlich's estimate and the expansion", "known_error": "In our tests on tetrahedral group IV, III–V and II–VI semiconductors, 12 slopes near 300 K were typically 12% off measurement, mostly too gentle, and 15 zero-point shifts 40% off (most against the values in Miglio et al., arXiv:2011.12765), mostly too large in size, but other crystals may err far more: in LiH the method missed nearly all of the gap's measured fall from 0 to 300 K."}, "notes": ["Each shift, and each change of the cell, is from the static crystal, whose atoms are at rest. A band edge's shift is positive upward in energy. The edges' wave vectors are the ground state's, and a real or warm crystal may order its valleys otherwise. Excitons, spin–orbit coupling and the phonons' anharmonicity are left out.", "The thermal expansion is by the quasi-harmonic approximation to first order, in the learned potential PET-OMAD, on a structure that the potential relaxed and DFT didn't. Its strains are put on the cell that is given, and DFT gives their effect on the gap.", "Such potentials' expansions are typically 10 to 20% off measurement, and sometimes far more, and they often err on which axis expands more.", "The phonons were calculated in one supercell, of 96 atoms and with one wave vector for its electrons, and interpolated to a mesh of 14×14×14, with a correction for longer polar waves.", "A broadening of the levels by 20 meV leaves the polar phonons' part of the slope unsure by about 20%, and usually too steep.", "With W, spin–orbit coupling can change an edge and its shift.", "Fröhlich's binding, αħω, is what the field of the polar phonons alone would give a carrier at its band edge, and is only for comparison. Its mass is the square of the mean of √m over directions and over the edge's bands, a polar phonon's energy from the edge.", "The gap at 300 K is the ground state's gap without spin–orbit coupling plus the shift, so it has that gap's error.", "The remaining notes are on the crystal's structure and ground state.", "In a wide-gap oxide of Ti, V, Nb, Ta, Mo or W, the gap in r²SCAN is typically 0 to 15% below the measured edge of absorption, by our tests."], "values": {"slope_at_300_K_meV_per_K": -1.01, "zero_point_shift_meV": -686, "shift_at_300_K_meV": -844, "change_from_0_to_300_K_meV": -158, "band_gap_at_300_K_in_r²SCAN_eV": 3.76, "by_vibrations_at_a_fixed_lattice": {"slope_at_300_K_meV_per_K": -1.03, "zero_point_shift_meV": -691, "shift_at_300_K_meV": -853}, "by_thermal_expansion": {"slope_at_300_K_meV_per_K": 0.02, "zero_point_shift_meV": 5, "shift_at_300_K_meV": 9}, "valence_edge_at_a_fixed_lattice": {"at": "Γ", "slope_at_300_K_meV_per_K": 0.49, "zero_point_shift_meV": 306, "shift_at_300_K_meV": 386}, "conduction_edge_at_a_fixed_lattice": {"at": "Γ", "slope_at_300_K_meV_per_K": -0.54, "zero_point_shift_meV": -385, "shift_at_300_K_meV": -467}, "frohlich_coupling": {"hole": 4.9, "electron": 5.5}, "frohlich_binding_meV": {"hole": 292, "electron": 322}, "frohlich_mass_m_e": {"hole": 3.1, "electron": 3.7}, "mean_electronic_permittivity": 3.6, "mean_static_permittivity": 10.4, "mean_polar_phonon_meV": 59, "mean_phonon_meV": 46, "rms_displacement_along_one_axis_pm": {"O": {"0 K": 5.9, "300 K": 9.8}, "Ca": {"0 K": 4.8, "300 K": 8.4}, "W": {"0 K": 3.1, "300 K": 7.8}}, "volume_change_in_a_learned_potential_percent": {"0 K": 0.79, "300 K": 1.44}, "axes_change_at_300_K_in_a_learned_potential_percent": {"a": 0.41, "c": 0.61}}, "measured": ["Measured: electronic permittivity 3.65 (scheelite, in the basal plane).", "Measured: electronic permittivity 3.75 (scheelite, along c).", "Measured: static permittivity 10 (ceramic, microwave frequency, sintered 1150 C).", "Measured: static permittivity 10.7 (powder, microwave permittivity measurement)."], "structure": {"origin_choice": 2, "cell": {"a": 5.243, "c": 11.341}, "sites": [["Ca", "4a", 0, 0.25, 0.125], ["W", "4b", 0, 0.25, 0.625], ["O", "16f", 0.1535, 0.0087, 0.711]], "relaxed_in": "r²SCAN", "starting_structure": "a calculated one from the Materials Project"}, "ground_state": {"method": "r²SCAN", "program": "our DFT code", "energy_above_hull_meV_per_atom": 0, "band_gap_eV": 4.6, "band_gap_with_spin_orbit_eV": 4.56, "magnetic_order": "none"}, "notes_on_the_results": {"notes": ["Relaxed again for the vibrations, in the same cell, the atoms move by up to 0.01 Å.", "A second learned potential, PET-MAD, gives its own expansion, likewise of a structure that it relaxed, which moves the gap by +2 meV at 0 K and +4 meV at 300 K, with a slope of +0.009 meV/K.", "Halving that mesh moves the shifts at 0 and 300 K by 5 and 16 meV, and the slope by 0.08 meV/K.", "In VASP's runs for the vibrations, the gap between the wave vectors of the ground state's edges is 4.48 eV before any shift.", "The remaining notes are on the crystal's structure and ground state.", "The crystal's relaxation began in space group C2/c with 12 atoms in the primitive cell, and ended within 0.03 Å of the higher symmetry of space group I4_1/a.", "An estimate puts this formula's other structure higher. It rests on a stored DFT result in our DFT code's r²SCAN+rVV10, shifted by a fit to the scale of our DFT code's r²SCAN. Only the shift depends on a structure that a learned potential relaxed."]}, "run_times": {"this_property": ["Our DFT code, r²SCAN single point, 8 runs (12 atoms): from 3 s (75 k-points) to 8 s (245 k-points) on 4 vCPUs, summing to 43 s.", "Our DFT code, r²SCAN DFPT permittivity and Born charges with their ground state (12 atoms, 75 k-points): 25 s on 16 vCPUs (AMD EPYC).", "The learned potential PET-OMAD, relaxation, and quasi-harmonic phonons in supercells (12-atom unit cell): 2.5 min on 4 vCPUs (AMD EPYC).", "Our DFT code, r²SCAN single point with band energies, 8 runs (12 atoms, 75 k-points): from 3 s (bands at 10 k-points) to 5 s (bands at 24 k-points) on 4 vCPUs (AMD EPYC), summing to 33 s.", "The learned potential PET-MAD, relaxation, and quasi-harmonic phonons in supercells (12-atom unit cell): 3.2 min on 4 vCPUs (AMD EPYC)."]}}